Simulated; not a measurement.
{"formula": "La4IrAsSe2", "space_group": "P2/m", "property": "electric field gradients and quadrupole couplings", "method": {"name": "r²SCAN+rVV10", "program": "dft", "known_error": "These runs use's own PAW data, which differ from the ground state's."}, "notes": ["The gradients are for atoms at rest. Vzz is the tensor's principal value of largest size. A coupling is the size of eQVzz/h, for the isotope's tabulated quadrupole moment Q (Stone, IAEA, INDC(NDS)-0833, 2021). A site's number counts its element's sites in the structure's order.", "Spin–orbit coupling is left out, which can move the gradients at and beside Ir. In our tests it moved some heavy elements' by next to nothing, and Bi's in Bi₂Se₃ by over half."], "caution": "Some of these results are doubtful; see the notes after them.", "values": {"sites": {"La1": {"Vzz_1e21_V_per_m2": 8.05, "asymmetry": 0.16, "isotope": "139La", "quadrupole_coupling_size_MHz": 40.1, "highest_NQR_line_MHz": 8.57}, "La2": {"Vzz_1e21_V_per_m2": 2.74, "asymmetry": 0.24, "isotope": "139La", "quadrupole_coupling_size_MHz": 13.6, "highest_NQR_line_MHz": 2.91}, "Ir": {"Vzz_1e21_V_per_m2": 38.9, "asymmetry": 0.24, "Vzz_axis": "towards a neighbouring La", "isotope": "191Ir", "quadrupole_coupling_size_MHz": 767, "highest_NQR_line_MHz": 387}, "As": {"Vzz_1e21_V_per_m2": -3.88, "asymmetry": 0.66, "isotope": "75As", "quadrupole_coupling_size_MHz": 29.2, "highest_NQR_line_MHz": 15.6}, "Se1": {"Vzz_1e21_V_per_m2": -3.59, "asymmetry": 0.19}, "Se2": {"Vzz_1e21_V_per_m2": 2.33, "asymmetry": 0.02}}}, "structure": {"cell": {"a": 7.451, "b": 4.269, "c": 7.52, "beta": 107.82}, "sites": [["La", "2m", 0.2371, 0, 0.7733], ["La", "2n", 0.2413, 0.5, 0.2361], ["Ir", "1a", 0, 0, 0], ["As", "1e", 0.5, 0.5, 0], ["Se", "1f", 0, 0.5, 0.5], ["Se", "1g", 0.5, 0, 0.5]], "relaxed_in": "r²SCAN+rVV10", "starting_structure": "a calculated one from the Alexandria database"}, "ground_state": {"method": "r²SCAN+rVV10", "program": "dft", "energy_above_hull_meV_per_atom": 45, "magnetic_order": "none", "kind_of_order_is_decided_in_this_method": false}, "notes_on_the_results": {"notes": ["By Löwdin's projections in the DFT code, Ir's d orbitals hold 8.15 electrons, and dxy + dx²−y² − (dxz + dyz)/2 − dz² is +0.10, with z along the axis of Vzz. These counts move charge from anions to cations, so they compare only between sites with like neighbours, and to about 0.03 electron. A positive imbalance makes Vzz more positive, but uneven p orbitals, which aren't counted, often outweigh it.", "The gradient at Ir is less sure than the known error says.", "At La1, La2, As, Se1 and Se2, a coarser mesh of k-points may change the gradient by up to a quarter, or by 0.04 × 10²¹ V/m² where it is small."]}, "run_times": {"this_property": ["r²SCAN+rVV10 single point with electric field gradients (8 atoms, 1,760 k-points): 44 s on 16 vCPUs (Intel Xeon).", "r²SCAN+rVV10 single point with electric field gradients on a coarser k-mesh as a check (8 atoms, 864 k-points): 2.5 min on 4 vCPUs (Intel Xeon).", "r²SCAN+rVV10 single point (8 atoms, 384 k-points): 22 s on 16 vCPUs (AMD EPYC).", "Together these used 28 vCPU-minutes."]}}